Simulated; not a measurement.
{"formula": "KLiAg2Cl4", "space_group": "I222", "property": "electric field gradients and quadrupole couplings", "method": {"name": "r²SCAN+rVV10", "program": "dft", "known_error": "In our tests on 74 crystals, 83 quadrupole couplings of various elements lay typically 10% from the measured ones, and within 25% four times in five, though small ones can be far off."}, "notes": ["The gradients are for atoms at rest. Vzz is the tensor's principal value of largest size. A coupling is the size of eQVzz/h, for the isotope's tabulated quadrupole moment Q (Stone, IAEA, INDC(NDS)-0833, 2021).", "The remaining notes are on the crystal's structure and ground state.", "r²SCAN+rVV10 puts Cu's and Ag's filled d levels too high, so such a compound's gap is typically 1 to 2 eV too narrow, and can close."], "caution": "Some of these results are doubtful; see the notes after them.", "structure": {"cell": {"a": 6.857, "b": 7.061, "c": 7.634}, "sites": [["K", "2a", 0, 0, 0], ["Li", "2c", 0, 0, 0.5], ["Ag", "4j", 0, 0.5, 0.1913], ["Cl", "8k", 0.2042, 0.2024, 0.341]], "relaxed_in": "r²SCAN+rVV10", "starting_structure": "a calculated one from the Alexandria database"}, "values": {"sites": {"K": {"Vzz_1e21_V_per_m2": 0.043, "asymmetry": 0.82, "isotope": "39K", "quadrupole_coupling_size_MHz": 0.063, "highest_NQR_line_MHz": 0.035}, "Li": {"Vzz_1e21_V_per_m2": 0.054, "asymmetry": 0.46, "isotope": "7Li", "quadrupole_coupling_size_MHz": 0.052, "highest_NQR_line_MHz": 0.027}, "Ag": {"Vzz_1e21_V_per_m2": -11.2, "asymmetry": 1.0}, "Cl": {"Vzz_1e21_V_per_m2": 8.75, "asymmetry": 0.26, "Vzz_axis": "towards a neighbouring Ag", "isotope": "35Cl", "quadrupole_coupling_size_MHz": 17.3, "highest_NQR_line_MHz": 8.74}}}, "ground_state": {"method": "r²SCAN+rVV10", "program": "dft", "energy_above_hull_meV_per_atom": 24, "magnetic_order": "none"}, "notes_on_the_results": {"notes": ["By Löwdin's projections, Cl's p orbital along the axis of Vzz holds 1.81 electrons, and the two across it 1.94 each on average. These counts move charge from anions to cations, so they compare only between sites with like neighbours, and to about 0.03 electron. In our tests an imbalance of under 0.2 electron followed the gradient poorly.", "Where the asymmetry is near 1, Vzz's sign and axis say little."]}, "run_times": {"this_property": ["r²SCAN+rVV10 single point with electric field gradients (8 atoms, 6×6×6 k-mesh): 19 s on 4 vCPUs (Intel Xeon).", "r²SCAN+rVV10 single point (8 atoms, 6×6×6 k-mesh): 22 s on 4 vCPUs (Intel Xeon).", "Together these used 2.7 vCPU-minutes."]}}